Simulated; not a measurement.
{"formula": "Ga", "space_group": "Cmcm", "property": "electric field gradients and quadrupole couplings", "method": {"name": "r²SCAN", "program": "dft", "known_error": "In our tests on 74 crystals, 83 quadrupole couplings of various elements lay typically 10% from the measured ones, and within 25% four times in five, though small ones can be far off."}, "notes": ["The gradients are for atoms at rest. Vzz is the tensor's principal value of largest size. A coupling is the size of eQVzz/h, for the isotope's tabulated quadrupole moment Q (Stone, IAEA, INDC(NDS)-0833, 2021). A site's number counts its element's sites in the structure's order.", "The remaining notes are on the crystal's structure and ground state.", "A real form can lie above another if it is made at high pressure or temperature. DFT can also misrank two forms, as r²SCAN puts rutile above anatase, and hcp Co above bcc."], "caution": "Some of these results are doubtful; see the notes after them.", "values": {"sites": {"Ga1": {"Vzz_1e21_V_per_m2": -9.51, "asymmetry": 0.21, "Vzz_axis": "along c (towards a neighbouring Ga)", "isotope": "69Ga", "quadrupole_coupling_size_MHz": 39.3, "highest_NQR_line_MHz": 19.8}, "Ga2": {"Vzz_1e21_V_per_m2": 3.85, "asymmetry": 0.13, "Vzz_axis": "along c", "isotope": "69Ga", "quadrupole_coupling_size_MHz": 15.9, "highest_NQR_line_MHz": 7.98}, "Ga3": {"Vzz_1e21_V_per_m2": -4.94, "asymmetry": 0.2, "Vzz_axis": "towards a neighbouring Ga", "isotope": "69Ga", "quadrupole_coupling_size_MHz": 20.4, "highest_NQR_line_MHz": 10.3}, "Ga4": {"Vzz_1e21_V_per_m2": 4.77, "asymmetry": 0.72, "Vzz_axis": "along c", "isotope": "69Ga", "quadrupole_coupling_size_MHz": 19.7, "highest_NQR_line_MHz": 10.7}, "Ga5": {"Vzz_1e21_V_per_m2": -2.96, "asymmetry": 0.71, "Vzz_axis": "towards a neighbouring Ga", "isotope": "69Ga", "quadrupole_coupling_size_MHz": 12.2, "highest_NQR_line_MHz": 6.62}, "Ga6": {"Vzz_1e21_V_per_m2": 5.22, "asymmetry": 0.81, "Vzz_axis": "along c", "isotope": "69Ga", "quadrupole_coupling_size_MHz": 21.6, "highest_NQR_line_MHz": 11.9}}}, "structure": {"cell": {"a": 10.5, "b": 13.563, "c": 5.126}, "sites": [["Ga", "4c", 0, -0.0132, 0.25], ["Ga", "4c", 0, 0.7848, 0.25], ["Ga", "8f", 0, 0.3938, 0.0006], ["Ga", "8g", 0.1259, 0.2093, 0.25], ["Ga", "8g", 0.2261, 0.5522, 0.25], ["Ga", "8g", 0.2277, 0.8622, 0.25]], "relaxed_in": "r²SCAN", "starting_structure": "a measured one from the Crystallography Open Database"}, "ground_state": {"method": "r²SCAN", "program": "dft", "energy_above_hull_meV_per_atom": 83, "magnetic_order": "none"}, "notes_on_the_results": {"notes": ["At Ga2, a coarser mesh of k-points changes the gradient by 7%.", "By Löwdin's projections, Ga1's p orbital along the axis of Vzz holds 0.72 electrons, and the two across it 0.51 each on average; Ga3's p orbital along the axis of Vzz holds 0.68 electrons, and the two across it 0.57 each on average; Ga6's p orbital along the axis of Vzz holds 0.59 electrons, and the two across it 0.68 each on average. These counts move charge from anions to cations, so they compare only between sites with like neighbours, and to about 0.03 electron. In our tests such counts followed large changes of a gradient, but not always those of about 10%.", "Where the asymmetry is near 1, Vzz's sign and axis say little.", "The remaining notes are on the crystal's structure and ground state.", "Another structure of this formula, a measured one (COD 9008085) in space group Cmce, lies 82 meV per atom below the crystal."]}, "run_times": {"this_property": ["r²SCAN single point with electric field gradients, 2 runs (20 atoms): 13 s (240 k-points) and 24 s (528 k-points) on 16 vCPUs (AMD EPYC).", "r²SCAN single point (20 atoms, 240 k-points): 20 s on 16 vCPUs (AMD EPYC).", "Together these used 15 vCPU-minutes."]}}